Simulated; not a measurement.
{"formula": "C2H4CdIN5", "space_group": "P2_1/c", "property": "one free layer's structure and bands, and the energy to peel it off the crystal", "method": {"name": "r²SCAN+rVV10, with HSE06 for the gap that is marked so", "program": "dft", "known_error": "In our tests its exfoliation energies lay within the wide scatter of measurements for three crystals and 35% under the one measurement for a fourth, the gaps of 11 monolayers were on average a fifth narrower than tunnelling spectra give on a substrate (which itself narrows them), and the ionisation energies of three dichalcogenides were within 0.15 eV of the usual values on a substrate, so that with the narrow gaps their affinities came out 0.4 to 0.6 eV too large, while wide-gap BN's ionisation energy was 1.5 eV too small. Those tests were all without HSE06."}, "notes": ["Energies are for each Å² that the layer has in the crystal.", "The layers touch through hydrogen atoms and may be held by hydrogen bonds, which hold none of the crystals in our tests.", "The layer's other figures leave out spin–orbit coupling.", "The shortest contact between the crystal's layers is H–H.", "The layer was relaxed with about 14 Å of vacuum between its images, keeping its symmetry, and wasn't tested for distortions or unstable vibrations.", "The space group and the ground state are the bulk crystal's, as are the sizes of the errors in the later notes, though their warnings about the method hold for the layer too.", "The remaining notes are on the crystal's structure and ground state.", "The gap in r²SCAN+rVV10 is typically 20 to 30% too narrow, by our tests."], "caution": "Some of these results are doubtful; see the notes after them.", "structure": {"free_layer": {"layer_group_in_its_standard_setting": "p2_1/b11", "cell": {"a": 8.339, "b": 10.934, "gamma": 90.0}, "columns": ["element", "x", "y", "height_Å"], "atoms": [["Cd", 0.0459, 0.9155, -1.683], ["Cd", 0.4541, 0.4155, -1.683], ["Cd", 0.5459, 0.5845, 1.683], ["Cd", 0.9541, 0.0845, 1.683], ["C", 0.2315, 0.651, -1.658], ["C", 0.2685, 0.151, -1.658], ["C", 0.6967, 0.2449, -0.038], ["C", 0.8033, 0.7449, -0.038], ["C", 0.1967, 0.2551, 0.038], ["C", 0.3033, 0.7551, 0.038], ["C", 0.7316, 0.849, 1.658], ["C", 0.7684, 0.349, 1.658], ["N", 0.1539, 0.6185, -2.804], ["N", 0.3461, 0.1185, -2.804], ["N", 0.2182, 0.7634, -1.113], ["N", 0.2818, 0.2634, -1.113], ["N", 0.6861, 0.1498, -0.907], ["N", 0.8139, 0.6498, -0.907], ["N", 0.1825, 0.0753, -0.902], ["N", 0.3175, 0.5753, -0.902], ["N", 0.6346, 0.3554, -0.213], ["N", 0.8654, 0.8554, -0.213], ["N", 0.1346, 0.1446, 0.213], ["N", 0.3654, 0.6446, 0.213], ["N", 0.6825, 0.4247, 0.902], ["N", 0.8175, 0.9247, 0.902], ["N", 0.1861, 0.3502, 0.907], ["N", 0.3139, 0.8502, 0.907], ["N", 0.7182, 0.7366, 1.113], ["N", 0.7818, 0.2366, 1.113], ["N", 0.6539, 0.8815, 2.804], ["N", 0.8461, 0.3815, 2.804], ["H", 0.1306, 0.6895, -3.432], ["H", 0.3694, 0.1895, -3.432], ["H", 0.2008, 0.5454, -3.291], ["H", 0.2992, 0.0454, -3.291], ["H", 0.6042, 0.1542, -1.651], ["H", 0.8958, 0.6542, -1.651], ["H", 0.6993, 0.0659, -0.494], ["H", 0.8007, 0.5659, -0.494], ["H", 0.1993, 0.4341, 0.494], ["H", 0.3007, 0.9341, 0.494], ["H", 0.1042, 0.3458, 1.651], ["H", 0.3958, 0.8458, 1.651], ["H", 0.7008, 0.9546, 3.291], ["H", 0.7992, 0.4546, 3.291], ["H", 0.6306, 0.8105, 3.432], ["H", 0.8694, 0.3105, 3.432], ["I", 0.0106, 0.9153, -4.346], ["I", 0.4894, 0.4153, -4.346], ["I", 0.5106, 0.5847, 4.346], ["I", 0.9894, 0.0847, 4.346]], "relaxed_in": "r²SCAN+rVV10"}, "bulk_crystal": {"cell": {"a": 7.044, "b": 9.802, "c": 10.692, "beta": 108.94}, "sites": [["Cd", "4e", 0.2129, 0.0744, 0.1421], ["C", "4e", 0.0243, 0.6649, 0.7732], ["C", "4e", 0.1901, 0.2411, 0.3924], ["N", "4e", 0.0432, 0.6047, 0.6665], ["N", "4e", 0.098, 0.1663, 0.9423], ["N", "4e", 0.1173, 0.2357, 0.2594], ["N", "4e", 0.1358, 0.6359, 0.8992], ["N", "4e", 0.3361, 0.1529, 0.4648], ["H", "4e", 0.091, 0.6788, 0.9708], ["H", "4e", 0.1987, 0.5418, 0.9207], ["H", "4e", 0.3898, 0.1743, 0.563], ["H", "4e", 0.4514, 0.1427, 0.4275], ["I", "4e", 0.3791, 0.5678, 0.2678]], "relaxed_in": "r²SCAN+rVV10", "starting_structure": "a measured one from the Crystallography Open Database"}}, "values": {"exfoliation_energy_meV_per_Å2": null, "layer_band_gap_eV": null, "layer_spacing_in_the_crystal_Å": 6.66, "shortest_contact_between_layers_Å": 2.66}, "ground_state": {"method": "r²SCAN+rVV10", "program": "dft", "energy_above_hull_meV_per_atom": 71, "magnetic_order": "none"}, "notes_on_the_results": {"notes": ["The state of the free layer is in doubt, since its cell was still changing at our limit on its steps. So the relaxed layer's figures are unreliable, and none is given as a value. Its structure is given as its runs left it.", "The layer changes its shape when it's freed, with atoms moving by up to 0.8 Å.", "Where the edges lie is less sure than the gap, since other valleys may come close.", "In HSE06, by the DFT code, at the same positions and without spin–orbit coupling, the layer's gap is 4.89 eV, direct or nearly so. The crystal's gap in HSE06 is 4.54 eV.", "In the DFT code's r²SCAN+rVV10, the layer's gap is 4.01 eV with spin–orbit coupling and 4.02 eV without."]}, "run_times": {"this_property": ["r²SCAN+rVV10 single point, 12 runs (52 atoms): from 10 s (36 k-points) to 22 s (9 k-points, cell with vacuum) on 16 vCPUs (AMD EPYC), summing to 3.0 min.", "r²SCAN+rVV10 relaxation in a fixed cell, 12 runs (52 atoms): from 36 s (36 k-points, 10 steps) to 63 s (9 k-points, cell with vacuum, 12 steps) on 16 vCPUs (AMD EPYC), summing to 11 min.", "r²SCAN+rVV10 single point with band energies, 4 runs (52 atoms, 9 k-points, cell with vacuum): from 28 s (bands at 12 k-points) to 55 s (bands at 24 k-points) on 16 vCPUs (AMD EPYC), summing to 2.7 min.", "HSE06 single point with band energies, 2 runs (52 atoms): 40 s (12 k-points, bands at 2 k-points) and 67 s (4 k-points, bands at 1 k-point, cell with vacuum) on 32 vCPUs (AMD EPYC).", "r²SCAN+rVV10+SOC single point with band energies (52 atoms, 4 k-points, bands at 11 k-points, cell with vacuum): 66 s on 16 vCPUs (AMD EPYC).", "Together these used 5.6 vCPU-hours."]}}